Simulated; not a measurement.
{"formula": "C11H18N4O2S2", "space_group": "P-1", "property": "band gap", "method": {"name": "HSE06, without phonons or spin–orbit coupling, but for the values that name the coupling", "program": "dft", "known_error": ""}, "notes": ["HSE06's band edges were sought on its k-mesh, at points where the ground state's bands lie at or near their edges, and where its own levels pointed to a narrower gap. So a place that symmetry doesn't fix is usually taken from those bands, and is only rough.", "Coordinates of k are in the reciprocal axes of the conventional cell."], "structure": {"cell": {"a": 7.933, "b": 9.023, "c": 9.999, "alpha": 81.01, "beta": 82.85, "gamma": 66.6}, "sites": [["C", "2i", 0.0021, 0.1024, 0.2922], ["C", "2i", 0.0203, 0.2212, 0.0478], ["C", "2i", 0.0745, 0.8408, 0.8452], ["C", "2i", 0.1293, 0.3337, 0.8501], ["C", "2i", 0.2101, 0.5968, 0.1127], ["C", "2i", 0.2571, 0.0486, 0.4222], ["C", "2i", 0.2632, 0.4187, 0.4269], ["C", "2i", 0.284, 0.64, 0.2287], ["C", "2i", 0.2879, 0.236, 0.9392], ["C", "2i", 0.2857, 0.108, 0.1825], ["C", "2i", 0.4705, 0.3652, 0.3976], ["H", "2i", 0.0373, 0.9698, 0.3136], ["H", "2i", 0.1032, 0.8423, 0.6287], ["H", "2i", 0.0909, 0.4654, 0.8459], ["H", "2i", 0.1575, 0.3006, 0.7474], ["H", "2i", 0.1679, 0.0825, 0.5137], ["H", "2i", 0.2079, 0.4748, 0.1392], ["H", "2i", 0.2044, 0.3631, 0.3659], ["H", "2i", 0.2288, 0.3872, 0.5337], ["H", "2i", 0.3037, 0.5942, 0.0227], ["H", "2i", 0.2852, 0.7614, 0.2019], ["H", "2i", 0.3007, 0.9165, 0.4204], ["H", "2i", 0.3347, 0.9795, 0.1635], ["H", "2i", 0.3696, 0.118, 0.9035], ["H", "2i", 0.3776, 0.2984, 0.9498], ["H", "2i", 0.3794, 0.0742, 0.4268], ["H", "2i", 0.4059, 0.1349, 0.1925], ["H", "2i", 0.4635, 0.6264, 0.5161], ["H", "2i", 0.4671, 0.7595, 0.6279], ["O", "2i", 0.2774, 0.9539, 0.76], ["O", "2i", 0.2805, 0.8628, 0.976], ["N", "2i", 0.0242, 0.7091, 0.0805], ["N", "2i", 0.1613, 0.1417, 0.3026], ["N", "2i", 0.1897, 0.2119, 0.0684], ["N", "2i", 0.2164, 0.8845, 0.8624], ["S", "2i", 0.1567, 0.6381, 0.3915], ["S", "2i", 0.4792, 0.5044, 0.7478]], "relaxed_in": "r²SCAN+rVV10", "starting_structure": "a measured one from the Crystallography Open Database"}, "values": {"band_gap_eV": 3.51, "gap_type": "indirect", "valence_top_at": "zone-boundary point k = (0, 0, 0.5)", "conduction_bottom_at": "near k = (0.25, 0.42, −0.07)", "least_direct_gap_eV": 3.54, "least_direct_gap_at": "zone-boundary point k = (0, 0, 0.5)", "band_gap_with_spin_orbit_eV": 3.51}, "ground_state": {"method": "r²SCAN+rVV10", "program": "dft", "energy_above_hull_meV_per_atom": 284, "band_gap_eV": 2.67, "magnetic_order": "none"}, "notes_on_the_results": {"notes": ["Spin–orbit coupling doesn't change the gap in r²SCAN on this structure, and so is taken not to change HSE06's.", "The remaining notes are on the crystal's structure and ground state.", "Its volume ends 7% smaller than in the measured structure from which it began. The calculation leaves out thermal and zero-point expansion."]}, "run_times": {"this_property": ["HSE06 single point with band energies (74 atoms, 18 k-points, bands at 8 k-points): 53 s on 32 vCPUs (Intel Xeon).", "r²SCAN single point, 2 runs (74 atoms): 12 s (18 k-points) and 65 s (75 k-points) on 16 vCPUs (Intel Xeon).", "r²SCAN single point with band energies, 3 runs (74 atoms, 18 k-points): from 12 s (bands at 15 k-points) to 32 s (bands at 96 k-points) on 16 vCPUs, summing to 59 s.", "r²SCAN+SOC single point with band energies (74 atoms, 18 k-points, with a search for the band edges over many further k-points): 38 s on 16 vCPUs (Intel Xeon).", "Together these used 75 vCPU-minutes.", "Of these, the runs added for a study of the band edges with spin–orbit coupling (methods run: r²SCAN, r²SCAN+SOC) used 46 vCPU-minutes.", "A calculation may also rest on runs that weren't added for it."]}}